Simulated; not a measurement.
{"formula": "Ag2HgSnTe2S2", "space_group": "Fmm2", "property": "lattice thermal conductivity", "of": {"temperature_K": 300}, "method": {"name": "harmonic phonons by finite displacements in r²SCAN+rVV10", "program": "Our DFT code for the forces and phonopy 4.13 for the interpolation, with our own scripts for the force constants and sums", "known_error": "In our tests of r²SCAN, 11 of 136 crystals with a measured structure had an imaginary mode, and in 7 crystals whose lowest mode was at 20i to 73i cm⁻¹, VASP's lay within 9 cm⁻¹ of it."}, "notes": ["The electrons are smeared by 0.15 eV, which weakens any anomaly that comes from the Fermi surface.", "In a metal an imaginary mode can depend on the functional: in our test on a compound without moments, one of about 70i cm⁻¹ in r²SCAN was a real 75 in PBEsol.", "The k-points can move a metal's low modes far: in our tests a denser mesh raised one by half in one metal, and made a large imaginary one real in another.", "The values leave out spin–orbit coupling.", "The remaining notes are on the crystal's structure and ground state.", "r²SCAN+rVV10 puts Cu's and Ag's filled d levels too high, so such a compound's gap is typically 0.6 to 1.1 eV too narrow, and can close."], "structure": {"cell": {"a": 8.416, "b": 8.862, "c": 12.253}, "sites": [["Ag", "8b", 0.25, 0.25, 0], ["Hg", "4a", 0, 0, 0.2178], ["Sn", "4a", 0, 0, 0.7135], ["Te", "8c", 0, 0.2448, 0.8508], ["S", "8d", 0.2366, 0, 0.5963]], "relaxed_in": "r²SCAN+rVV10", "starting_structure": "a calculated one from the Open Quantum Materials Database"}, "values": {"conductivity_W_per_m_K": null}, "ground_state": {"method": "r²SCAN+rVV10", "program": "our DFT code", "energy_above_hull_meV_per_atom": 80, "magnetic_order": "none"}, "notes_on_the_results": {"notes": ["No conductivity was calculated, since the Boltzmann equation needs every phonon to be real.", "There are imaginary modes at 2 of the 5 wavevectors that were calculated. The lowest calculated mode is 12i cm⁻¹ at Γ. It has 50% of its kinetic energy on Hg, 25% on Ag and 16% on Te, and moves the atoms mostly along a. Hg moves furthest. So the crystal, as calculated, would probably distort at 0 K, unless zero-point motion prevents it. Heat can make such a structure stable, which harmonic phonons can't show."]}, "run_times": {"this_property": ["Our DFT code, r²SCAN+rVV10 single point, 101 runs: from 21 s (8 atoms, 480 k-points) to 2.8 min (16 atoms, 480 k-points) on 16 vCPUs, summing to 2.2 h.", "phonopy, phonon spectrum and thermal properties from given force constants (8 atoms): 2 s on 4 vCPUs (AMD EPYC).", "phonopy, phonon density of states from given force constants (8 atoms): 2 s on 4 vCPUs (AMD EPYC).", "Together these used 35 vCPU-hours."]}}